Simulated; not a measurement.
{"material": "amorphous Y₀.₆Dy₀.₄O₁.₂₉N₀.₁₄ on GaN", "family": "amorphous insulators on GaN and silicon carbide", "design": {"channel": "GaN", "host": "Y", "guest": "Dy", "share": 0.4, "nitrogen": 0.1}, "what": "one periodic stack of amorphous Y₀.₆Dy₀.₄O₁.₂₉N₀.₁₄ and GaN(0001), with two interfaces", "formula": "Dy17Ga120Y26H18N127O63", "method": "Quenched from the melt with the learned potential PET-MAD, and partly relaxed in r²SCAN (our DFT code) with the channel's inner planes held. The barriers use this stack's line-up, HSE06 edges for the channel, and dielectric-dependent PBE0 edges for the vibrating glass. The channel is two mirrored halves, whose backs are capped with hydrogen and face each other across a gap.", "check_against_measurements": {"summary": "Barriers for holes were compared with 18 photoemission values from three groups, mostly of simple oxides on GaN. A change of insulator within one group's values was 0.63 eV off, against 1.03 eV for predicting no change, but among the metal oxides alone it was hardly better than predicting no change. Barriers for electrons failed the same check (1.6 eV off, no better than no change), and oxynitrides, the interface's own dipole and the other properties are unchecked.", "properties": {"barrier for holes": {"bar": "missed, with an error in a change of 0.63 eV, where 0.5 was allowed and predicting no change gives 1.03", "least_change_taken_as_resolved": "0.65 eV"}}, "failed": {"barrier for electrons": "an error in a change of 1.63 eV, against a bar of 0.50 and 1.60 for predicting no change"}}, "known_limit": "Against 12 measured cases on GaN and SiC, ten of this method's conduction edges were within about 0.8 eV, as often high as low. MgO's was about 3 eV too low, and that of an oxide of Al and Ti 1.5 eV too high. So a change in the barrier for electrons between insulators was no better than predicting none. Where our DFT code holds a lanthanide's 4f shell in the core, it uses pslibrary's PAW files with an added f projector. That projector was set by agreement with VASP, so a repeat in VASP isn't wholly independent.", "caveats": ["The learned potential treated Dy as Y. DFT has Dy with its 4f shell in the core, so the edges leave out any 4f levels.", "By our own rule, a cell is partly crystallised if its cations' strongest Bragg peak is over half a perfect crystal's. Glassy ones have 0.15 to 0.4 of it, and some lie between.", "The hybrid's gaps of these glasses can miss those of real films by about 2 eV either way. Silica's is 9.9 eV against a measured 8.9 (Afanas'ev and Stesmans, 2000), and MgO's barriers on GaN are 2.3 eV for holes and 0.1 for electrons, against a measured 1.2 and 2.8 (Supardan and colleagues, 2019)."], "quench_ps": 13.8, "partly_crystallised": false, "strongest_bragg_peak_of_the_cations": 0.3, "barriers_ev": {"electrons": 0.872, "holes": 0.056}, "r2scan_gap_at_one_k_point_ev": 1.981, "largest_force_left_ev_angstrom": 0.239, "structure_from_learned_potential": {"lattice_angstrom": [[9.567, 5.524, 0.0], [-9.567, 5.524, 0.0], [0.0, 0.0, 48.448]], "sites_fractional": [["Ga", 0.0119, 0.4936, 0.5818], ["Ga", 0.1585, 0.8274, 0.5793], ["Ga", 0.0088, 0.021, 0.5812], ["Ga", 0.1593, 0.326, 0.5765], ["Ga", 0.3392, 0.6811, 0.5816], ["Ga", 0.3423, 0.1601, 0.5806], ["Ga", 0.4933, 0.497, 0.5811], ["Ga", 0.6759, 0.8353, 0.5799], ["Ga", 0.497, 0.0028, 0.5725], ["Ga", 0.6701, 0.3425, 0.5803], ["Ga", 0.8361, 0.6685, 0.5729], ["Ga", 0.8241, 0.163, 0.5803], ["N", 0.1684, 0.6659, 0.5663], ["N", 0.325, 0.9898, 0.5638], ["N", 0.1816, 0.1719, 0.5647], ["N", 0.3291, 0.5043, 0.568], ["N", 0.5095, 0.8386, 0.5657], ["N", 0.5015, 0.3363, 0.5665], ["N", 0.6631, 0.6614, 0.5663], ["N", 0.8352, 0.0033, 0.566], ["N", 0.6639, 0.1733, 0.5654], ["N", 0.8447, 0.5036, 0.5666], ["N", 0.9981, 0.8431, 0.5663], ["N", 0.9926, 0.3227, 0.5647], ["Ga", 0.1669, 0.6662, 0.5262], ["Ga", 0.3309, 0.9991, 0.5242], ["Ga", 0.1686, 0.1668, 0.5251], ["Ga", 0.3329, 0.5009, 0.5263], ["Ga", 0.5009, 0.8323, 0.5251], ["Ga", 0.4997, 0.3334, 0.5263], ["Ga", 0.6646, 0.6656, 0.5252], ["Ga", 0.8342, 0.0009, 0.526], ["Ga", 0.6682, 0.169, 0.5249], ["Ga", 0.8352, 0.4987, 0.5255], ["Ga", 0.0016, 0.8368, 0.5253], ["Ga", 0.9987, 0.3321, 0.525], ["N", 0.0, 0.5, 0.5123], ["N", 0.1667, 0.8333, 0.5123], ["N", 0.0, 0.0, 0.5123], ["N", 0.1667, 0.3333, 0.5123], ["N", 0.3333, 0.6667, 0.5123], ["N", 0.3333, 0.1667, 0.5123], ["N", 0.5, 0.5, 0.5123], ["N", 0.6667, 0.8333, 0.5123], ["N", 0.5, 0.0, 0.5123], ["N", 0.6667, 0.3333, 0.5123], ["N", 0.8333, 0.6667, 0.5123], ["N", 0.8333, 0.1667, 0.5123], ["Ga", 0.0, 0.5, 0.4719], ["Ga", 0.1667, 0.8333, 0.4719], ["Ga", 0.0, 0.0, 0.4719], ["Ga", 0.1667, 0.3333, 0.4719], ["Ga", 0.3333, 0.6667, 0.4719], ["Ga", 0.3333, 0.1667, 0.4719], ["Ga", 0.5, 0.5, 0.4719], ["Ga", 0.6667, 0.8333, 0.4719], ["Ga", 0.5, 0.0, 0.4719], ["Ga", 0.6667, 0.3333, 0.4719], ["Ga", 0.8333, 0.6667, 0.4719], ["Ga", 0.8333, 0.1667, 0.4719], ["N", 0.1667, 0.6667, 0.4587], ["N", 0.3333, 1.0, 0.4587], ["N", 0.1667, 0.1667, 0.4587], ["N", 0.3333, 0.5, 0.4587], ["N", 0.5, 0.8333, 0.4587], ["N", 0.5, 0.3333, 0.4587], ["N", 0.6667, 0.6667, 0.4587], ["N", 0.8333, 1.0, 0.4587], ["N", 0.6667, 0.1667, 0.4587], ["N", 0.8333, 0.5, 0.4587], ["N", 0.0, 0.8333, 0.4587], ["N", 1.0, 0.3333, 0.4587], ["Ga", 0.1667, 0.6667, 0.4183], ["Ga", 0.3333, 1.0, 0.4183], ["Ga", 0.1667, 0.1667, 0.4183], ["Ga", 0.3333, 0.5, 0.4183], ["Ga", 0.5, 0.8333, 0.4183], ["Ga", 0.5, 0.3333, 0.4183], ["Ga", 0.6667, 0.6667, 0.4183], ["Ga", 0.8333, 1.0, 0.4183], ["Ga", 0.6667, 0.1667, 0.4183], ["Ga", 0.8333, 0.5, 0.4183], ["Ga", 0.0, 0.8333, 0.4183], ["Ga", 1.0, 0.3333, 0.4183], ["N", 0.0, 0.5, 0.4051], ["N", 0.1667, 0.8333, 0.4051], ["N", 0.0, 0.0, 0.4051], ["N", 0.1667, 0.3333, 0.4051], ["N", 0.3333, 0.6667, 0.4051], ["N", 0.3333, 0.1667, 0.4051], ["N", 0.5, 0.5, 0.4051], ["N", 0.6667, 0.8333, 0.4051], ["N", 0.5, 0.0, 0.4051], ["N", 0.6667, 0.3333, 0.4051], ["N", 0.8333, 0.6667, 0.4051], ["N", 0.8333, 0.1667, 0.4051], ["Ga", 0.0, 0.5, 0.3647], ["Ga", 0.1667, 0.8333, 0.3647], ["Ga", 0.0, 0.0, 0.3647], ["Ga", 0.1667, 0.3333, 0.3647], ["Ga", 0.3333, 0.6667, 0.3647], ["Ga", 0.3333, 0.1667, 0.3647], ["Ga", 0.5, 0.5, 0.3647], ["Ga", 0.6667, 0.8333, 0.3647], ["Ga", 0.5, 0.0, 0.3647], ["Ga", 0.6667, 0.3333, 0.3647], ["Ga", 0.8333, 0.6667, 0.3647], ["Ga", 0.8333, 0.1667, 0.3647], ["N", 0.1667, 0.6667, 0.3515], ["N", 0.3333, 1.0, 0.3515], ["N", 0.1667, 0.1667, 0.3515], ["N", 0.3333, 0.5, 0.3515], ["N", 0.5, 0.8333, 0.3515], ["N", 0.5, 0.3333, 0.3515], ["N", 0.6667, 0.6667, 0.3515], ["N", 0.8333, 1.0, 0.3515], ["N", 0.6667, 0.1667, 0.3515], ["N", 0.8333, 0.5, 0.3515], ["N", 0.0, 0.8333, 0.3515], ["N", 1.0, 0.3333, 0.3515], ["H", 0.3333, 1.0, 0.3304], ["H", 0.1667, 0.1667, 0.3304], ["H", 0.3333, 0.5, 0.3304], ["H", 0.5, 0.8333, 0.3304], ["H", 0.6667, 0.6667, 0.3304], ["H", 0.6667, 0.1667, 0.3304], ["H", 0.8333, 0.5, 0.3304], ["H", 0.0, 0.8333, 0.3304], ["H", 1.0, 0.3333, 0.3304], ["Ga", 0.9962, 0.504, 0.0011], ["Ga", 0.1677, 0.8351, 0.0006], ["Ga", 0.0007, 0.9999, 0.0071], ["Ga", 0.1704, 0.3325, 0.0014], ["Ga", 0.324, 0.6621, 0.0004], ["Ga", 0.3347, 0.1649, 0.0005], ["Ga", 0.5015, 0.5024, 0.0001], ["Ga", 0.6656, 0.8376, 0.9964], ["Ga", 0.4936, 0.9946, 0.9972], ["Ga", 0.6658, 0.3344, 0.9998], ["Ga", 0.8315, 0.6683, 0.9989], ["Ga", 0.8475, 0.1763, 0.9987], ["N", 0.1633, 0.6687, 0.0144], ["N", 0.3349, 0.9996, 0.0137], ["N", 0.1681, 0.1648, 0.0146], ["N", 0.3355, 0.5006, 0.0139], ["N", 0.4967, 0.8318, 0.0119], ["N", 0.4997, 0.3344, 0.0132], ["N", 0.6672, 0.6724, 0.0123], ["N", 0.8332, 0.0021, 0.0122], ["N", 0.6683, 0.1642, 0.0106], ["N", 0.8284, 0.5011, 0.0137], ["N", 0.9984, 0.832, 0.0138], ["N", 0.0061, 0.3402, 0.014], ["Ga", 0.1666, 0.6667, 0.054], ["Ga", 0.3344, 0.9998, 0.0536], ["Ga", 0.1686, 0.1679, 0.0548], ["Ga", 0.3343, 0.5007, 0.0538], ["Ga", 0.4996, 0.8334, 0.0525], ["Ga", 0.5005, 0.3341, 0.0535], ["Ga", 0.6668, 0.6679, 0.0528], ["Ga", 0.8307, 0.9998, 0.0537], ["Ga", 0.6663, 0.1659, 0.0523], ["Ga", 0.8325, 0.5, 0.0536], ["Ga", 0.9997, 0.831, 0.0544], ["Ga", 0.0007, 0.3344, 0.0538], ["N", 0.0, 0.5, 0.0668], ["N", 0.1667, 0.8333, 0.0668], ["N", 0.0, 0.0, 0.0668], ["N", 0.1667, 0.3333, 0.0668], ["N", 0.3333, 0.6667, 0.0668], ["N", 0.3333, 0.1667, 0.0668], ["N", 0.5, 0.5, 0.0668], ["N", 0.6667, 0.8333, 0.0668], ["N", 0.5, 0.0, 0.0668], ["N", 0.6667, 0.3333, 0.0668], ["N", 0.8333, 0.6667, 0.0668], ["N", 0.8333, 0.1667, 0.0668], ["Ga", 0.0, 0.5, 0.1072], ["Ga", 0.1667, 0.8333, 0.1072], ["Ga", 0.0, 0.0, 0.1072], ["Ga", 0.1667, 0.3333, 0.1072], ["Ga", 0.3333, 0.6667, 0.1072], ["Ga", 0.3333, 0.1667, 0.1072], ["Ga", 0.5, 0.5, 0.1072], ["Ga", 0.6667, 0.8333, 0.1072], ["Ga", 0.5, 0.0, 0.1072], ["Ga", 0.6667, 0.3333, 0.1072], ["Ga", 0.8333, 0.6667, 0.1072], ["Ga", 0.8333, 0.1667, 0.1072], ["N", 0.1667, 0.6667, 0.1204], ["N", 0.3333, 1.0, 0.1204], ["N", 0.1667, 0.1667, 0.1204], ["N", 0.3333, 0.5, 0.1204], ["N", 0.5, 0.8333, 0.1204], ["N", 0.5, 0.3333, 0.1204], ["N", 0.6667, 0.6667, 0.1204], ["N", 0.8333, 1.0, 0.1204], ["N", 0.6667, 0.1667, 0.1204], ["N", 0.8333, 0.5, 0.1204], ["N", 0.0, 0.8333, 0.1204], ["N", 1.0, 0.3333, 0.1204], ["Ga", 0.1667, 0.6667, 0.1608], ["Ga", 0.3333, 1.0, 0.1608], ["Ga", 0.1667, 0.1667, 0.1608], ["Ga", 0.3333, 0.5, 0.1608], ["Ga", 0.5, 0.8333, 0.1608], ["Ga", 0.5, 0.3333, 0.1608], ["Ga", 0.6667, 0.6667, 0.1608], ["Ga", 0.8333, 1.0, 0.1608], ["Ga", 0.6667, 0.1667, 0.1608], ["Ga", 0.8333, 0.5, 0.1608], ["Ga", 0.0, 0.8333, 0.1608], ["Ga", 1.0, 0.3333, 0.1608], ["N", 0.0, 0.5, 0.174], ["N", 0.1667, 0.8333, 0.174], ["N", 0.0, 0.0, 0.174], ["N", 0.1667, 0.3333, 0.174], ["N", 0.3333, 0.6667, 0.174], ["N", 0.3333, 0.1667, 0.174], ["N", 0.5, 0.5, 0.174], ["N", 0.6667, 0.8333, 0.174], ["N", 0.5, 0.0, 0.174], ["N", 0.6667, 0.3333, 0.174], ["N", 0.8333, 0.6667, 0.174], ["N", 0.8333, 0.1667, 0.174], ["Ga", 0.0, 0.5, 0.2144], ["Ga", 0.1667, 0.8333, 0.2144], ["Ga", 0.0, 0.0, 0.2144], ["Ga", 0.1667, 0.3333, 0.2144], ["Ga", 0.3333, 0.6667, 0.2144], ["Ga", 0.3333, 0.1667, 0.2144], ["Ga", 0.5, 0.5, 0.2144], ["Ga", 0.6667, 0.8333, 0.2144], ["Ga", 0.5, 0.0, 0.2144], ["Ga", 0.6667, 0.3333, 0.2144], ["Ga", 0.8333, 0.6667, 0.2144], ["Ga", 0.8333, 0.1667, 0.2144], ["N", 0.1667, 0.6667, 0.2276], ["N", 0.3333, 1.0, 0.2276], ["N", 0.1667, 0.1667, 0.2276], ["N", 0.3333, 0.5, 0.2276], ["N", 0.5, 0.8333, 0.2276], ["N", 0.5, 0.3333, 0.2276], ["N", 0.6667, 0.6667, 0.2276], ["N", 0.8333, 1.0, 0.2276], ["N", 0.6667, 0.1667, 0.2276], ["N", 0.8333, 0.5, 0.2276], ["N", 0.0, 0.8333, 0.2276], ["N", 1.0, 0.3333, 0.2276], ["H", 0.3333, 1.0, 0.2487], ["H", 0.1667, 0.1667, 0.2487], ["H", 0.3333, 0.5, 0.2487], ["H", 0.5, 0.8333, 0.2487], ["H", 0.6667, 0.6667, 0.2487], ["H", 0.6667, 0.1667, 0.2487], ["H", 0.8333, 0.5, 0.2487], ["H", 0.0, 0.8333, 0.2487], ["H", 1.0, 0.3333, 0.2487], ["O", 0.5203, 0.7375, 0.8972], ["Y", 0.389, 0.2902, 0.8701], ["Y", 0.6842, 0.5026, 0.9365], ["O", 0.3132, 0.8619, 0.7554], ["Y", 0.4436, 0.5491, 0.8121], ["O", 0.5261, 0.4377, 0.9049], ["O", 0.1277, 0.8469, 0.9041], ["Dy", 0.9917, 0.3882, 0.7061], ["O", 0.468, 0.4889, 0.6194], ["O", 0.2954, 0.884, 0.6633], ["O", 0.6611, 0.0164, 0.8531], ["O", 0.6305, 0.9351, 0.6619], ["Dy", 0.2319, 0.8163, 0.8181], ["Y", 0.8446, 0.0184, 0.6412], ["Y", 0.3095, 0.5881, 0.8794], ["N", 0.4176, 0.4987, 0.8555], ["O", 0.9539, 0.2408, 0.6656], ["Dy", 0.0181, 0.6219, 0.8727], ["O", 0.7491, 0.2474, 0.8061], ["N", 0.0516, 0.1119, 0.6167], ["O", 0.098, 0.8557, 0.784], ["O", 0.8309, 0.6029, 0.9002], ["Y", 0.3601, 0.5828, 0.7037], ["Y", 0.6544, 0.634, 0.8742], ["O", 0.2839, 0.4693, 0.9168], ["Y", 0.29, 0.0433, 0.7602], ["O", 0.4151, 0.5715, 0.7497], ["Dy", 0.6897, 0.9773, 0.7058], ["N", 0.0503, 0.4526, 0.6177], ["O", 0.9017, 0.5567, 0.7899], ["O", 0.3815, 0.758, 0.6176], ["Dy", 0.333, 0.3179, 0.9366], ["O", 0.1379, 0.1333, 0.7558], ["O", 0.7178, 0.1681, 0.9019], ["O", 0.9866, 0.5164, 0.9637], ["Y", 0.5184, 0.6886, 0.6438], ["O", 0.1773, 0.3439, 0.71], ["O", 0.2891, 0.6289, 0.9633], ["O", 0.0404, 0.7952, 0.8421], ["Y", 0.0496, 0.9476, 0.8758], ["Dy", 0.8989, 0.9589, 0.7567], ["O", 0.3312, 0.1579, 0.9632], ["N", 0.9807, 0.3621, 0.757], ["O", 0.7426, 0.1988, 0.7145], ["O", 0.6906, 0.4764, 0.715], ["O", 0.9011, 0.0119, 0.7134], ["Dy", 0.5589, 0.2779, 0.8024], ["Dy", 0.0141, 0.6863, 0.9363], ["O", 0.6907, 0.382, 0.6174], ["Dy", 0.0741, 0.6623, 0.7577], ["O", 0.1756, 0.6064, 0.7196], ["Dy", 0.4716, 0.6695, 0.9414], ["Y", 0.9891, 0.4326, 0.8061], ["Y", 0.3024, 0.9978, 0.9343], ["O", 0.8814, 0.2088, 0.9614], ["O", 0.651, 0.8477, 0.9588], ["Y", 0.7541, 0.1947, 0.7618], ["Y", 0.4924, 0.0062, 0.6417], ["O", 0.6625, 0.3325, 0.9611], ["Dy", 0.7198, 0.8956, 0.8273], ["Dy", 0.272, 0.8451, 0.7078], ["N", 0.3901, 0.1186, 0.6162], ["Y", 0.1658, 0.9982, 0.6392], ["O", 0.1875, 0.6364, 0.7929], ["Dy", 0.0983, 0.4314, 0.9424], ["Dy", 0.6145, 0.5558, 0.748], ["O", 0.1773, 0.3129, 0.9644], ["Y", 0.1616, 0.6588, 0.6428], ["Y", 0.1323, 0.1161, 0.7018], ["O", 0.3222, 0.0825, 0.7142], ["O", 0.7634, 0.1355, 0.6171], ["Y", 0.1538, 0.3336, 0.6437], ["O", 0.2829, 0.1489, 0.9062], ["O", 0.549, 0.198, 0.7575], ["O", 0.2627, 0.2185, 0.6622], ["O", 0.5078, 0.5067, 0.961], ["O", 0.7057, 0.8243, 0.617], ["O", 0.2262, 0.6925, 0.8526], ["Y", 0.8874, 0.7314, 0.8052], ["O", 0.561, 0.2837, 0.8484], ["O", 0.4829, 0.9995, 0.9582], ["Y", 0.6883, 0.1659, 0.9453], ["O", 0.9172, 0.9804, 0.8033], ["O", 0.0956, 0.565, 0.9081], ["O", 0.0038, 0.9161, 0.6706], ["O", 0.2046, 0.3553, 0.8016], ["Y", 0.5729, 0.2474, 0.7108], ["Y", 0.1475, 0.1366, 0.8095], ["N", 0.8167, 0.8798, 0.8727], ["O", 0.5137, 0.7751, 0.8044], ["O", 0.8377, 0.6752, 0.9612], ["O", 0.0506, 0.7777, 0.721], ["O", 0.9293, 0.424, 0.8498], ["O", 0.6956, 0.9712, 0.7552], ["O", 0.2837, 0.5553, 0.6605], ["O", 0.5635, 0.6418, 0.685], ["O", 0.5359, 0.4467, 0.7864], ["O", 0.58, 0.2084, 0.6657], ["Dy", 0.4644, 0.7943, 0.7616], ["O", 0.6877, 0.6764, 0.8287], ["Y", 0.7257, 0.2378, 0.8574], ["Y", 0.1843, 0.3663, 0.7568], ["Y", 0.8409, 0.3475, 0.6425], ["O", 0.4658, 0.8219, 0.7143], ["O", 0.3375, 0.11, 0.8032], ["O", 0.1169, 0.802, 0.6161], ["Y", 0.6934, 0.9539, 0.8933], ["Dy", 0.8912, 0.6776, 0.6908], ["N", 0.9574, 0.5363, 0.6726], ["Dy", 0.4882, 0.3141, 0.6404], ["O", 0.7885, 0.7383, 0.7628], ["O", 0.1777, 0.135, 0.8522], ["O", 0.161, 0.8472, 0.9632]]}, "structure_after_r2scan": {"lattice_angstrom": [[9.567, 5.524, 0.0], [-9.567, 5.524, 0.0], [0.0, 0.0, 48.448]], "sites_fractional": [["Ga", 0.0166, 0.4903, 0.5807], ["Ga", 0.1576, 0.8203, 0.5786], ["Ga", 0.0121, 0.0171, 0.5821], ["Ga", 0.1576, 0.3458, 0.58], ["Ga", 0.3454, 0.6809, 0.581], ["Ga", 0.3374, 0.1558, 0.5796], ["Ga", 0.4904, 0.4901, 0.5805], ["Ga", 0.6727, 0.8329, 0.5796], ["Ga", 0.4875, 0.0145, 0.5784], ["Ga", 0.6755, 0.3419, 0.5798], ["Ga", 0.8346, 0.6686, 0.5737], ["Ga", 0.8197, 0.1576, 0.5787], ["N", 0.1717, 0.6627, 0.5658], ["N", 0.3166, 0.9871, 0.5628], ["N", 0.1793, 0.1817, 0.567], ["N", 0.3345, 0.5074, 0.5669], ["N", 0.5096, 0.8484, 0.5671], ["N", 0.5025, 0.3316, 0.5667], ["N", 0.6606, 0.6579, 0.5661], ["N", 0.8372, 0.9999, 0.5664], ["N", 0.6615, 0.1709, 0.5655], ["N", 0.8482, 0.5059, 0.5672], ["N", 0.9989, 0.8398, 0.5665], ["N", 0.9857, 0.319, 0.5635], ["Ga", 0.1676, 0.6659, 0.5259], ["Ga", 0.3315, 0.9986, 0.5241], ["Ga", 0.1689, 0.1695, 0.5265], ["Ga", 0.3331, 0.501, 0.5263], ["Ga", 0.5012, 0.8358, 0.5263], ["Ga", 0.5, 0.3328, 0.5262], ["Ga", 0.6643, 0.6653, 0.5253], ["Ga", 0.8348, 0.0006, 0.5262], ["Ga", 0.6663, 0.167, 0.5254], ["Ga", 0.8359, 0.4992, 0.5257], ["Ga", 0.0018, 0.8366, 0.5256], ["Ga", 0.9983, 0.3313, 0.5246], ["N", 0.0, 0.5, 0.5123], ["N", 0.1667, 0.8333, 0.5123], ["N", 0.0, 0.0, 0.5123], ["N", 0.1667, 0.3333, 0.5123], ["N", 0.3333, 0.6667, 0.5123], ["N", 0.3333, 0.1667, 0.5123], ["N", 0.5, 0.5, 0.5123], ["N", 0.6667, 0.8333, 0.5123], ["N", 0.5, 0.0, 0.5123], ["N", 0.6667, 0.3333, 0.5123], ["N", 0.8333, 0.6667, 0.5123], ["N", 0.8333, 0.1667, 0.5123], ["Ga", 0.0, 0.5, 0.4719], ["Ga", 0.1667, 0.8333, 0.4719], ["Ga", 0.0, 0.0, 0.4719], ["Ga", 0.1667, 0.3333, 0.4719], ["Ga", 0.3333, 0.6667, 0.4719], ["Ga", 0.3333, 0.1667, 0.4719], ["Ga", 0.5, 0.5, 0.4719], ["Ga", 0.6667, 0.8333, 0.4719], ["Ga", 0.5, 0.0, 0.4719], ["Ga", 0.6667, 0.3333, 0.4719], ["Ga", 0.8333, 0.6667, 0.4719], ["Ga", 0.8333, 0.1667, 0.4719], ["N", 0.1667, 0.6667, 0.4587], ["N", 0.3333, 1.0, 0.4587], ["N", 0.1667, 0.1667, 0.4587], ["N", 0.3333, 0.5, 0.4587], ["N", 0.5, 0.8333, 0.4587], ["N", 0.5, 0.3333, 0.4587], ["N", 0.6667, 0.6667, 0.4587], ["N", 0.8333, 1.0, 0.4587], ["N", 0.6667, 0.1667, 0.4587], ["N", 0.8333, 0.5, 0.4587], ["N", 0.0, 0.8333, 0.4587], ["N", 1.0, 0.3333, 0.4587], ["Ga", 0.1667, 0.6667, 0.4183], ["Ga", 0.3333, 1.0, 0.4183], ["Ga", 0.1667, 0.1667, 0.4183], ["Ga", 0.3333, 0.5, 0.4183], ["Ga", 0.5, 0.8333, 0.4183], ["Ga", 0.5, 0.3333, 0.4183], ["Ga", 0.6667, 0.6667, 0.4183], ["Ga", 0.8333, 1.0, 0.4183], ["Ga", 0.6667, 0.1667, 0.4183], ["Ga", 0.8333, 0.5, 0.4183], ["Ga", 0.0, 0.8333, 0.4183], ["Ga", 1.0, 0.3333, 0.4183], ["N", 0.0, 0.5, 0.4051], ["N", 0.1667, 0.8333, 0.4051], ["N", 0.0, 0.0, 0.4051], ["N", 0.1667, 0.3333, 0.4051], ["N", 0.3333, 0.6667, 0.4051], ["N", 0.3333, 0.1667, 0.4051], ["N", 0.5, 0.5, 0.4051], ["N", 0.6667, 0.8333, 0.4051], ["N", 0.5, 0.0, 0.4051], ["N", 0.6667, 0.3333, 0.4051], ["N", 0.8333, 0.6667, 0.4051], ["N", 0.8333, 0.1667, 0.4051], ["Ga", 0.0, 0.5, 0.3647], ["Ga", 0.1667, 0.8333, 0.3647], ["Ga", 0.0, 0.0, 0.3647], ["Ga", 0.1667, 0.3333, 0.3647], ["Ga", 0.3333, 0.6667, 0.3647], ["Ga", 0.3333, 0.1667, 0.3647], ["Ga", 0.5, 0.5, 0.3647], ["Ga", 0.6667, 0.8333, 0.3647], ["Ga", 0.5, 0.0, 0.3647], ["Ga", 0.6667, 0.3333, 0.3647], ["Ga", 0.8333, 0.6667, 0.3647], ["Ga", 0.8333, 0.1667, 0.3647], ["N", 0.1667, 0.6667, 0.3515], ["N", 0.3333, 1.0, 0.3515], ["N", 0.1667, 0.1667, 0.3515], ["N", 0.3333, 0.5, 0.3515], ["N", 0.5, 0.8333, 0.3515], ["N", 0.5, 0.3333, 0.3515], ["N", 0.6667, 0.6667, 0.3515], ["N", 0.8333, 1.0, 0.3515], ["N", 0.6667, 0.1667, 0.3515], ["N", 0.8333, 0.5, 0.3515], ["N", 0.0, 0.8333, 0.3515], ["N", 1.0, 0.3333, 0.3515], ["H", 0.3333, 1.0, 0.3304], ["H", 0.1667, 0.1667, 0.3304], ["H", 0.3333, 0.5, 0.3304], ["H", 0.5, 0.8333, 0.3304], ["H", 0.6667, 0.6667, 0.3304], ["H", 0.6667, 0.1667, 0.3304], ["H", 0.8333, 0.5, 0.3304], ["H", 0.0, 0.8333, 0.3304], ["H", 1.0, 0.3333, 0.3304], ["Ga", 0.9963, 0.5035, 0.0014], ["Ga", 0.1661, 0.8341, 0.0004], ["Ga", 0.0005, 0.9992, 0.0067], ["Ga", 0.1708, 0.3313, 0.0012], ["Ga", 0.3239, 0.6611, 0.0004], ["Ga", 0.3345, 0.1643, 0.0001], ["Ga", 0.5012, 0.5003, 0.9999], ["Ga", 0.6651, 0.8376, 0.9966], ["Ga", 0.4918, 0.9928, 0.9977], ["Ga", 0.6662, 0.3305, 0.9995], ["Ga", 0.8302, 0.6662, 0.9986], ["Ga", 0.8481, 0.1761, 0.9993], ["N", 0.1638, 0.6688, 0.0143], ["N", 0.3334, 0.9988, 0.0136], ["N", 0.1683, 0.1637, 0.0146], ["N", 0.3359, 0.4996, 0.0138], ["N", 0.4959, 0.8304, 0.0121], ["N", 0.5007, 0.3331, 0.0129], ["N", 0.6664, 0.6716, 0.0121], ["N", 0.8333, 0.0013, 0.0124], ["N", 0.6678, 0.1616, 0.0112], ["N", 0.8273, 0.4992, 0.0137], ["N", 0.9968, 0.8305, 0.0136], ["N", 0.0073, 0.3402, 0.0141], ["Ga", 0.1667, 0.6669, 0.0539], ["Ga", 0.3341, 0.9998, 0.0535], ["Ga", 0.1686, 0.1678, 0.0547], ["Ga", 0.3344, 0.5006, 0.0536], ["Ga", 0.4994, 0.8332, 0.0526], ["Ga", 0.5006, 0.3339, 0.0532], ["Ga", 0.6667, 0.6677, 0.0526], ["Ga", 0.8309, 0.9997, 0.0537], ["Ga", 0.6661, 0.1654, 0.0524], ["Ga", 0.8321, 0.4998, 0.0535], ["Ga", 0.9994, 0.8309, 0.0542], ["Ga", 0.001, 0.3346, 0.0538], ["N", 0.0, 0.5, 0.0668], ["N", 0.1667, 0.8333, 0.0668], ["N", 0.0, 0.0, 0.0668], ["N", 0.1667, 0.3333, 0.0668], ["N", 0.3333, 0.6667, 0.0668], ["N", 0.3333, 0.1667, 0.0668], ["N", 0.5, 0.5, 0.0668], ["N", 0.6667, 0.8333, 0.0668], ["N", 0.5, 0.0, 0.0668], ["N", 0.6667, 0.3333, 0.0668], ["N", 0.8333, 0.6667, 0.0668], ["N", 0.8333, 0.1667, 0.0668], ["Ga", 0.0, 0.5, 0.1072], ["Ga", 0.1667, 0.8333, 0.1072], ["Ga", 0.0, 0.0, 0.1072], ["Ga", 0.1667, 0.3333, 0.1072], ["Ga", 0.3333, 0.6667, 0.1072], ["Ga", 0.3333, 0.1667, 0.1072], ["Ga", 0.5, 0.5, 0.1072], ["Ga", 0.6667, 0.8333, 0.1072], ["Ga", 0.5, 0.0, 0.1072], ["Ga", 0.6667, 0.3333, 0.1072], ["Ga", 0.8333, 0.6667, 0.1072], ["Ga", 0.8333, 0.1667, 0.1072], ["N", 0.1667, 0.6667, 0.1204], ["N", 0.3333, 1.0, 0.1204], ["N", 0.1667, 0.1667, 0.1204], ["N", 0.3333, 0.5, 0.1204], ["N", 0.5, 0.8333, 0.1204], ["N", 0.5, 0.3333, 0.1204], ["N", 0.6667, 0.6667, 0.1204], ["N", 0.8333, 1.0, 0.1204], ["N", 0.6667, 0.1667, 0.1204], ["N", 0.8333, 0.5, 0.1204], ["N", 0.0, 0.8333, 0.1204], ["N", 1.0, 0.3333, 0.1204], ["Ga", 0.1667, 0.6667, 0.1608], ["Ga", 0.3333, 1.0, 0.1608], ["Ga", 0.1667, 0.1667, 0.1608], ["Ga", 0.3333, 0.5, 0.1608], ["Ga", 0.5, 0.8333, 0.1608], ["Ga", 0.5, 0.3333, 0.1608], ["Ga", 0.6667, 0.6667, 0.1608], ["Ga", 0.8333, 1.0, 0.1608], ["Ga", 0.6667, 0.1667, 0.1608], ["Ga", 0.8333, 0.5, 0.1608], ["Ga", 0.0, 0.8333, 0.1608], ["Ga", 1.0, 0.3333, 0.1608], ["N", 0.0, 0.5, 0.174], ["N", 0.1667, 0.8333, 0.174], ["N", 0.0, 0.0, 0.174], ["N", 0.1667, 0.3333, 0.174], ["N", 0.3333, 0.6667, 0.174], ["N", 0.3333, 0.1667, 0.174], ["N", 0.5, 0.5, 0.174], ["N", 0.6667, 0.8333, 0.174], ["N", 0.5, 0.0, 0.174], ["N", 0.6667, 0.3333, 0.174], ["N", 0.8333, 0.6667, 0.174], ["N", 0.8333, 0.1667, 0.174], ["Ga", 0.0, 0.5, 0.2144], ["Ga", 0.1667, 0.8333, 0.2144], ["Ga", 0.0, 0.0, 0.2144], ["Ga", 0.1667, 0.3333, 0.2144], ["Ga", 0.3333, 0.6667, 0.2144], ["Ga", 0.3333, 0.1667, 0.2144], ["Ga", 0.5, 0.5, 0.2144], ["Ga", 0.6667, 0.8333, 0.2144], ["Ga", 0.5, 0.0, 0.2144], ["Ga", 0.6667, 0.3333, 0.2144], ["Ga", 0.8333, 0.6667, 0.2144], ["Ga", 0.8333, 0.1667, 0.2144], ["N", 0.1667, 0.6667, 0.2276], ["N", 0.3333, 1.0, 0.2276], ["N", 0.1667, 0.1667, 0.2276], ["N", 0.3333, 0.5, 0.2276], ["N", 0.5, 0.8333, 0.2276], ["N", 0.5, 0.3333, 0.2276], ["N", 0.6667, 0.6667, 0.2276], ["N", 0.8333, 1.0, 0.2276], ["N", 0.6667, 0.1667, 0.2276], ["N", 0.8333, 0.5, 0.2276], ["N", 0.0, 0.8333, 0.2276], ["N", 1.0, 0.3333, 0.2276], ["H", 0.3333, 1.0, 0.2487], ["H", 0.1667, 0.1667, 0.2487], ["H", 0.3333, 0.5, 0.2487], ["H", 0.5, 0.8333, 0.2487], ["H", 0.6667, 0.6667, 0.2487], ["H", 0.6667, 0.1667, 0.2487], ["H", 0.8333, 0.5, 0.2487], ["H", 0.0, 0.8333, 0.2487], ["H", 1.0, 0.3333, 0.2487], ["O", 0.5351, 0.7253, 0.8976], ["Y", 0.3957, 0.2755, 0.8698], ["Y", 0.6822, 0.4868, 0.9368], ["O", 0.3267, 0.8288, 0.7554], ["Y", 0.4647, 0.5284, 0.8118], ["O", 0.5239, 0.4137, 0.9057], ["O", 0.1329, 0.8365, 0.904], ["Dy", 0.0108, 0.3641, 0.7056], ["O", 0.463, 0.4605, 0.6189], ["O", 0.3076, 0.8532, 0.663], ["O", 0.6747, 0.0009, 0.8528], ["O", 0.6418, 0.9151, 0.6623], ["Dy", 0.2411, 0.8038, 0.8184], ["Y", 0.8472, 0.0056, 0.6389], ["Y", 0.328, 0.5818, 0.8782], ["N", 0.4314, 0.486, 0.8556], ["O", 0.9626, 0.2213, 0.6644], ["Dy", 0.0265, 0.6121, 0.8725], ["O", 0.7553, 0.2223, 0.8061], ["N", 0.0554, 0.0694, 0.6196], ["O", 0.1084, 0.8301, 0.7832], ["O", 0.8312, 0.5901, 0.9006], ["Y", 0.3791, 0.5552, 0.7036], ["Y", 0.6685, 0.6219, 0.8744], ["O", 0.2898, 0.4729, 0.9171], ["Y", 0.3029, 0.0103, 0.7591], ["O", 0.437, 0.5457, 0.7496], ["Dy", 0.7062, 0.958, 0.7056], ["N", 0.1011, 0.4348, 0.6124], ["O", 0.9036, 0.5313, 0.7875], ["O", 0.3926, 0.7413, 0.6184], ["Dy", 0.3302, 0.3116, 0.9353], ["O", 0.1516, 0.1029, 0.754], ["O", 0.7212, 0.149, 0.9021], ["O", 0.9886, 0.5158, 0.9643], ["Y", 0.5246, 0.6623, 0.6429], ["O", 0.1915, 0.3149, 0.7088], ["O", 0.2908, 0.6267, 0.9633], ["O", 0.0517, 0.7841, 0.8412], ["Y", 0.0622, 0.9405, 0.8754], ["Dy", 0.9103, 0.9388, 0.7562], ["O", 0.3322, 0.1567, 0.9629], ["N", 0.9943, 0.3349, 0.7574], ["O", 0.7547, 0.1766, 0.714], ["O", 0.7071, 0.4514, 0.7153], ["O", 0.9147, 0.9874, 0.7123], ["Dy", 0.564, 0.2441, 0.8027], ["Dy", 0.0097, 0.6787, 0.9358], ["O", 0.7036, 0.3723, 0.6176], ["Dy", 0.0907, 0.6337, 0.7583], ["O", 0.1924, 0.5739, 0.7208], ["Dy", 0.4737, 0.6646, 0.9417], ["Y", 0.9868, 0.4115, 0.8062], ["Y", 0.2986, 0.9914, 0.9347], ["O", 0.8833, 0.2066, 0.9621], ["O", 0.6498, 0.8522, 0.9591], ["Y", 0.7655, 0.175, 0.7612], ["Y", 0.502, 0.9752, 0.6416], ["O", 0.6651, 0.3182, 0.9611], ["Dy", 0.7347, 0.8781, 0.8272], ["Dy", 0.2837, 0.8109, 0.7074], ["N", 0.4132, 0.0914, 0.6126], ["Y", 0.172, 0.9658, 0.6397], ["O", 0.1864, 0.6108, 0.7966], ["Dy", 0.0999, 0.4307, 0.943], ["Dy", 0.633, 0.525, 0.7497], ["O", 0.1799, 0.3106, 0.9645], ["Y", 0.1753, 0.6326, 0.6415], ["Y", 0.1474, 0.0831, 0.7021], ["O", 0.3383, 0.0496, 0.7137], ["O", 0.7682, 0.125, 0.6166], ["Y", 0.1702, 0.3092, 0.6447], ["O", 0.2684, 0.1358, 0.9058], ["O", 0.5586, 0.177, 0.7568], ["O", 0.2793, 0.1897, 0.6613], ["O", 0.508, 0.5012, 0.9608], ["O", 0.7058, 0.8088, 0.616], ["O", 0.2392, 0.6898, 0.8552], ["Y", 0.8973, 0.7099, 0.8041], ["O", 0.5631, 0.2568, 0.8487], ["O", 0.4772, 0.9939, 0.959], ["Y", 0.6873, 0.1465, 0.9453], ["O", 0.9302, 0.9595, 0.8026], ["O", 0.0857, 0.5543, 0.9094], ["O", 0.0355, 0.8808, 0.6743], ["O", 0.2435, 0.3257, 0.7991], ["Y", 0.5853, 0.2243, 0.7101], ["Y", 0.1627, 0.1045, 0.8078], ["N", 0.8291, 0.8662, 0.8723], ["O", 0.5313, 0.7531, 0.8038], ["O", 0.8312, 0.666, 0.9609], ["O", 0.0658, 0.7439, 0.722], ["O", 0.9325, 0.4119, 0.8499], ["O", 0.7104, 0.9528, 0.7544], ["O", 0.2925, 0.5315, 0.6615], ["O", 0.5727, 0.6088, 0.6822], ["O", 0.5624, 0.4254, 0.7886], ["O", 0.6007, 0.1948, 0.664], ["Dy", 0.4865, 0.7707, 0.7608], ["O", 0.705, 0.6607, 0.8292], ["Y", 0.7327, 0.2195, 0.858], ["Y", 0.2, 0.3412, 0.7563], ["Y", 0.8319, 0.3189, 0.6447], ["O", 0.4819, 0.7937, 0.7138], ["O", 0.348, 0.0644, 0.8033], ["O", 0.122, 0.7759, 0.6155], ["Y", 0.706, 0.9401, 0.8929], ["Dy", 0.9094, 0.653, 0.6913], ["N", 0.9739, 0.5114, 0.6713], ["Dy", 0.4966, 0.2874, 0.6385], ["O", 0.796, 0.7193, 0.7627], ["O", 0.1921, 0.1204, 0.8503], ["O", 0.1539, 0.8448, 0.9631]]}, "definitions": "The barrier for holes is the channel's valence edge less the insulator's, and that for electrons is the insulator's conduction edge less the channel's. By our own rule, the glass's valence edge passes over one filled level for every 20 anions, which in oxides usually puts it 0.2 to 0.7 eV under the highest, and with nitrogen can put it further. Its conduction edge passes over up to as many empty levels that are spread over fewer than ten atoms.", "run_times": ["r²SCAN and HSE06 on the channel's crystal in our DFT code (4 atoms): 11 s on 16 vCPUs (Intel Xeon).", "melt, quench and vibrations of the glass with PET-MAD, 6 runs (97 atoms): 1,072 to 1,913 s each on 4 vCPUs (AMD EPYC, Intel Xeon).", "r²SCAN relaxation of the glass in our DFT code, 6 runs (97 atoms): 138 to 640 s each on 16 vCPUs (AMD EPYC, Intel Xeon).", "levels of the glass in our DFT code, once with HSE06 and twice with dielectric-dependent PBE0, 6 runs (97 atoms): 222 to 451 s each on 16 vCPUs (AMD EPYC, Intel Xeon).", "melt and quench of the insulator on the channel with PET-MAD, 10 runs (281 atoms): 1,366 to 1,872 s each on 16 vCPUs (AMD EPYC, Intel Xeon).", "r²SCAN relaxation of the stack in our DFT code, 10 runs (371 atoms): 379 to 1,293 s each on 16 vCPUs (AMD EPYC, Intel Xeon)."]}